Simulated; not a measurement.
{"series": "Competing phases: rutile TiO₂ with n times 1 In for Ti and 1 F for O, in the lowest arrangement found, stress-free", "what_changes": "the share", "about": "These values are gathered from the members' own records, and the series may have further members that aren't given here. A pair of members is compared in the methods that have both. The methods disagree on it if two put it in opposite orders, each by more than any stated margin, and it's otherwise too close to tell if one is within that margin. Signs are counted likewise. A percentage is null where the mean size is within the margin. Agreement between methods doesn't show that they're right.", "quantities": [{"quantity": "the anatase phase's energy over the rutile one's, in meV per formula unit", "methods_and_checks": [{"for": ["n = 0"], "about": "DFT in VASP at 0 K, in small ordered cells, from structures that the learned potential PET-MAD proposed. Each functional has its own relaxations, but for HSE06, which is on the r²SCAN+rVV10 structures. Of the checks against measurements that bear on such cells, r²SCAN+rVV10 passed none and missed 1, as the members' records say. Every method here puts undoped anatase, brookite and α-PbO₂-type TiO₂ below rutile, though all three are measured to lie above it."}, {"for": ["n = 1 in 16 formula units, Ti₁₅InO₃₁F", "n = 1 in 8 formula units, Ti₇InO₁₅F", "n = 2 in 8 formula units, Ti₆In₂O₁₄F₂"], "about": "DFT in VASP at 0 K, in small ordered cells, from structures that the learned potential PET-MAD proposed. Each functional has its own relaxations, but for HSE06, which is on the r²SCAN+rVV10 structures. Of the checks against measurements that bear on such cells, r²SCAN+rVV10 passed none and missed 1, as the members' records say. A doped cell is one arrangement in one shape of cell, either of which can decide the sign of a change. Every method here puts undoped anatase, brookite and α-PbO₂-type TiO₂ below rutile, though all three are measured to lie above it."}], "members": [{"member": "n = 0", "r²SCAN+rVV10": -4.3, "PBEsol": -62.8, "LDA": -34.6, "HSE06": -91.3}, {"member": "n = 1 in 16 formula units, Ti₁₅InO₃₁F", "r²SCAN+rVV10": 22.3, "PBEsol": -39.1, "LDA": -7.4, "HSE06": -71.0}, {"member": "n = 1 in 8 formula units, Ti₇InO₁₅F", "r²SCAN+rVV10": 37.3, "PBEsol": -24.6, "LDA": 7.8, "HSE06": -55.8}, {"member": "n = 2 in 8 formula units, Ti₆In₂O₁₄F₂", "note": "As the cell repeats, its added In atoms form endless sheets of sites under 4.7 Å apart.", "r²SCAN+rVV10": 64.7, "PBEsol": -3.8, "LDA": 23.0, "HSE06": -34.8}], "agreement": {"margin": 1.5, "all methods": {"on_each_member's_sign": {"agree": 1, "disagree": 3}, "on_each_pair's_order": {"agree": 6, "disagree": 0}}, "PBEsol against r²SCAN+rVV10": {"on_each_member's_sign": {"agree": 1, "disagree": 3}, "on_each_pair's_order": {"agree": 6, "disagree": 0}, "mean_difference": -62.6, "mean_absolute_difference_as_percent_of_the_mean_size": 194.6, "mean_absolute_difference_in_changes_between_members_as_percent_of_their_mean_size": 13.7}, "LDA against r²SCAN+rVV10": {"on_each_member's_sign": {"agree": 3, "disagree": 1}, "on_each_pair's_order": {"agree": 6, "disagree": 0}, "mean_difference": -32.8, "mean_absolute_difference_as_percent_of_the_mean_size": 102.0, "mean_absolute_difference_in_changes_between_members_as_percent_of_their_mean_size": 16.8}, "HSE06 against r²SCAN+rVV10": {"on_each_member's_sign": {"agree": 1, "disagree": 3}, "on_each_pair's_order": {"agree": 6, "disagree": 0}, "mean_difference": -93.2, "mean_absolute_difference_as_percent_of_the_mean_size": 290.0, "mean_absolute_difference_in_changes_between_members_as_percent_of_their_mean_size": 17.0}}}, {"quantity": "the α-PbO₂-type phase's energy over the rutile one's, in meV per formula unit", "methods_and_checks": [{"for": ["n = 0"], "about": "DFT in VASP at 0 K, in small ordered cells, from structures that the learned potential PET-MAD proposed. Each functional has its own relaxations, but for HSE06, which is on the r²SCAN+rVV10 structures. Of the checks against measurements that bear on such cells, r²SCAN+rVV10 passed none and missed 1, as the members' records say. Every method here puts undoped anatase, brookite and α-PbO₂-type TiO₂ below rutile, though all three are measured to lie above it."}, {"for": ["n = 1 in 16 formula units, Ti₁₅InO₃₁F", "n = 1 in 8 formula units, Ti₇InO₁₅F", "n = 2 in 8 formula units, Ti₆In₂O₁₄F₂"], "about": "DFT in VASP at 0 K, in small ordered cells, from structures that the learned potential PET-MAD proposed. Each functional has its own relaxations, but for HSE06, which is on the r²SCAN+rVV10 structures. Of the checks against measurements that bear on such cells, r²SCAN+rVV10 passed none and missed 1, as the members' records say. A doped cell is one arrangement in one shape of cell, either of which can decide the sign of a change. Every method here puts undoped anatase, brookite and α-PbO₂-type TiO₂ below rutile, though all three are measured to lie above it."}], "members": [{"member": "n = 0", "r²SCAN+rVV10": -26.6, "PBEsol": -22.4, "LDA": -28.5, "HSE06": -6.2}, {"member": "n = 1 in 16 formula units, Ti₁₅InO₃₁F", "r²SCAN+rVV10": -21.8, "PBEsol": -17.9, "LDA": -24.0, "HSE06": -4.4}, {"member": "n = 1 in 8 formula units, Ti₇InO₁₅F", "r²SCAN+rVV10": -19.9, "PBEsol": -12.9, "LDA": -21.6, "HSE06": 0.9}, {"member": "n = 2 in 8 formula units, Ti₆In₂O₁₄F₂", "note": "As the cell repeats, its added In atoms form endless sheets of sites under 4.7 Å apart.", "r²SCAN+rVV10": -38.0, "PBEsol": -29.0, "LDA": -40.2, "HSE06": -19.0}], "agreement": {"margin": 1.5, "all methods": {"on_each_member's_sign": {"agree": 3, "disagree": 0, "too_close_to_tell": 1}, "on_each_pair's_order": {"agree": 6, "disagree": 0}}, "PBEsol against r²SCAN+rVV10": {"on_each_member's_sign": {"agree": 4, "disagree": 0}, "on_each_pair's_order": {"agree": 6, "disagree": 0}, "mean_difference": 6.03, "mean_absolute_difference_as_percent_of_the_mean_size": 22.7, "mean_absolute_difference_in_changes_between_members_as_percent_of_their_mean_size": 30.6}, "LDA against r²SCAN+rVV10": {"on_each_member's_sign": {"agree": 4, "disagree": 0}, "on_each_pair's_order": {"agree": 6, "disagree": 0}, "mean_difference": -2.0, "mean_absolute_difference_as_percent_of_the_mean_size": 7.5, "mean_absolute_difference_in_changes_between_members_as_percent_of_their_mean_size": 3.0}, "HSE06 against r²SCAN+rVV10": {"on_each_member's_sign": {"agree": 3, "disagree": 0, "too_close_to_tell": 1}, "on_each_pair's_order": {"agree": 6, "disagree": 0}, "mean_difference": 19.4, "mean_absolute_difference_as_percent_of_the_mean_size": 73.0, "mean_absolute_difference_in_changes_between_members_as_percent_of_their_mean_size": 19.6}}}]}